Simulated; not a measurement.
{"formula": "Ba2LaBiO6", "space_group": "C2/m", "property": "phonon spectrum", "method": {"name": "harmonic phonons by finite displacements in r²SCAN", "program": "Our DFT code for the forces and phonopy 4.13 for the interpolation, with our own scripts for the force constants and sums", "known_error": "In our tests of r²SCAN, 11 of 136 crystals with a measured structure had an imaginary mode, and in 7 crystals whose lowest mode was at 20i to 73i cm⁻¹, VASP's lay within 9 cm⁻¹ of it."}, "notes": ["The force constants are from frozen waves at 6 distinct wavevectors, on a superlattice that is at least 12 Å across.", "The LO–TO splitting is from Born charges and ε∞ found by perturbation theory in our DFT code with r²SCAN.", "The zone's boundary is listed only where a wave doubles the cell.", "The dispersion's lines are in the reciprocal axes of the conventional cell, and run from Γ up to the wave that doubles the primitive cell. A point with * is interpolated, which is least sure for the lowest branches, and can make a real mode imaginary. At ζ = 0 the longitudinal modes have their shift for that direction. A mode with * that lies below the lowest calculated one may be the interpolation's own error.", "A negative frequency is an imaginary one.", "Wavevectors q are in the reciprocal axes of the conventional cell.", "The vibrations are calculated without spin–orbit coupling, which can shift them with such heavy atoms.", "The remaining notes are on the crystal's structure and ground state.", "The gap in r²SCAN is typically 20 to 30% too narrow, by our tests."], "caution": "Some of these results are doubtful; see the notes after them.", "structure": {"cell": {"a": 10.715, "b": 6.205, "c": 6.27, "beta": 125.11}, "sites": [["Ba", "4i", 0.2475, 0, 0.739], ["La", "2a", 0, 0, 0], ["Bi", "2d", 0, 0.5, 0.5], ["O", "4i", 0.266, 0, 0.1887], ["O", "8j", 0.043, 0.2613, 0.3099]], "relaxed_in": "r²SCAN", "starting_structure": "a calculated one from the Materials Project"}, "values": {"has_imaginary_modes": true, "most_imaginary_frequency_cm-1": -32, "most_imaginary_at": "q = (1, 0, 0)", "highest_frequency_cm-1": 647, "optical_frequencies_at_gamma_cm-1": [57, 68, 84, 95, 101, 104, 105, 115, 161, 163, 174, 180, 198, 204, 244, 248, 252, 271, 311, 319, 332, 474, 482, 497, 504, 516, 646], "frequencies_at_zone_boundary_cm-1": {"q = (1, 0, 0)": [-32, 58, 59, 82, 85, 86, 95, 103, 104, 107, 141, 149, 153, 184, 198, 210, 231, 243, 270, 276, 300, 302, 372, 374, 482, 491, 501, 513, 603, 647], "q = (1, 0, 1/2)": [42, 60, 68, 74, 76, 77, 83, 107, 125, 129, 143, 155, 160, 166, 171, 188, 231, 245, 258, 278, 294, 308, 368, 377, 453, 457, 513, 513, 623, 640], "q = (1/2, 1/2, 0)": [45, 64, 67, 73, 82, 90, 103, 114, 128, 133, 137, 150, 164, 172, 185, 210, 225, 238, 269, 288, 291, 312, 353, 355, 449, 466, 510, 520, 621, 640], "q = (0, 0, 1/2)": [49, 56, 56, 70, 76, 86, 91, 101, 122, 126, 141, 146, 166, 169, 176, 183, 225, 259, 260, 270, 289, 302, 373, 374, 455, 456, 512, 515, 624, 640], "q = (1/2, 1/2, 1/2)": [60, 64, 70, 76, 78, 85, 89, 100, 105, 121, 153, 160, 169, 177, 182, 199, 225, 244, 279, 283, 287, 287, 366, 378, 479, 495, 503, 508, 615, 641]}, "dispersion_cm-1": {"(ζ, 0, 0)": {"ζ = 0": [0, 0, 0, 57, 68, 84, 95, 104, 105, 115, 115, 163, 174, 180, 190, 198, 204, 244, 248, 270, 311, 319, 332, 347, 474, 482, 504, 515, 602, 646], "ζ = 1/2*": [-32, 46, 66, 72, 77, 84, 93, 99, 108, 110, 128, 153, 164, 183, 196, 196, 226, 237, 250, 281, 301, 322, 348, 360, 473, 478, 498, 511, 602, 645], "ζ = 2/3*": [-35, 55, 63, 79, 80, 85, 99, 102, 105, 117, 131, 140, 161, 184, 196, 203, 234, 235, 256, 287, 293, 315, 360, 367, 479, 480, 498, 511, 603, 645], "ζ = 1": [-32, 58, 59, 82, 85, 86, 95, 103, 104, 107, 141, 149, 153, 184, 198, 210, 231, 243, 270, 276, 300, 302, 372, 374, 482, 491, 501, 513, 603, 647]}, "(0, ζ, 0)": {"ζ = 0": [0, 0, 0, 57, 68, 95, 101, 104, 105, 111, 115, 161, 173, 174, 188, 198, 214, 248, 252, 271, 311, 319, 332, 333, 474, 482, 497, 516, 611, 646], "ζ = 1/2*": [53, 59, 71, 75, 85, 88, 97, 110, 120, 124, 140, 162, 164, 172, 183, 219, 225, 237, 259, 282, 293, 318, 346, 361, 470, 480, 490, 528, 623, 642], "ζ = 1": [-32, 58, 59, 82, 85, 86, 95, 103, 104, 107, 141, 149, 153, 184, 198, 210, 231, 243, 270, 276, 300, 302, 372, 374, 482, 491, 501, 513, 603, 647]}, "(0, 0, ζ)": {"ζ = 0": [0, 0, 0, 57, 68, 84, 95, 104, 104, 105, 123, 163, 165, 180, 195, 198, 204, 244, 249, 264, 311, 319, 332, 360, 474, 482, 504, 505, 613, 646], "ζ = 1/4*": [31, 41, 67, 72, 79, 87, 91, 94, 106, 109, 112, 162, 164, 176, 182, 199, 220, 244, 251, 265, 303, 313, 352, 371, 464, 467, 509, 512, 616, 645], "ζ = 1/2": [49, 56, 56, 70, 76, 86, 91, 101, 122, 126, 141, 146, 166, 169, 176, 183, 225, 259, 260, 270, 289, 302, 373, 374, 455, 456, 512, 515, 624, 640]}}, "density_of_states": {"bin_width_cm-1": 40, "percent_of_modes": [1, 14, 15, 9, 11, 6, 8, 7, 2, 5, 0, 5, 8, 0, 0, 4, 3], "percent_imaginary": 0.2}, "mean_frequency_cm-1": null, "zero_point_energy_meV_per_atom": null, "vibrational_entropy_J_per_K_mol_atoms": null, "isochoric_heat_capacity_J_per_K_mol_atoms": null}, "ground_state": {"method": "r²SCAN", "program": "our DFT code", "energy_above_hull_meV_per_atom": 0, "magnetic_order": "none"}, "notes_on_the_results": {"notes": ["There are imaginary modes at 1 of the 6 wavevectors that were calculated. The lowest calculated mode is 32i cm⁻¹ at the zone-boundary point q = (1, 0, 0). It has 54% of its kinetic energy on Ba and 46% on O. O moves furthest. So the crystal would distort at 0 K, unless zero-point motion prevents it. Heat can make such a structure stable, which harmonic phonons can't show.", "The optical frequencies at Γ are without the shift of the longitudinal modes, which takes none above the highest.", "The sums over the modes don't count as values, since they need every mode to be real. With every imaginary mode, which is 0.2% of all, taken as a real one of the same size, the sums over the zone give a mean frequency of 247 cm⁻¹, a zero-point energy of 46.0 meV per atom, and at 298 K an entropy of 29.0 and a heat capacity of 21.5 J/(K·mol of atoms). The lowest gap in the spectrum runs from 381 to 449 cm⁻¹."]}, "run_times": {"this_property": ["Our DFT code, r²SCAN single point, 23 runs (10 atoms, 128 k-points): 15 to 40 s each on 4 vCPUs, summing to 9.2 min.", "Our DFT code, r²SCAN single point, 62 runs (20 atoms, 64 k-points): 11 to 21 s each on 16 vCPUs (AMD EPYC), summing to 16 min.", "Our DFT code, r²SCAN DFPT permittivity and Born charges with their ground state (10 atoms, 96 k-points, further k-points of its own for the field's response): 19 s on 16 vCPUs (AMD EPYC).", "phonopy, phonon spectrum and thermal properties from given force constants (10 atoms): 5 s on 4 vCPUs (AMD EPYC).", "phonopy, phonon density of states from given force constants (10 atoms): 3 s on 4 vCPUs (AMD EPYC).", "phonopy, phonon dispersion from given force constants (10 atoms): 1 s on 4 vCPUs (AMD EPYC).", "Together these used 4.8 vCPU-hours."]}}